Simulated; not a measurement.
{"formula": "VMoO5", "space_group": "P4/n", "property": "relaxed structure and ground state", "method": {"name": "rev-vdW-DF2", "program": "VASP 6.6.1", "in_general": "The crystal is relaxed with density functional theory in VASP, a plane-wave PAW code, using rev-vdW-DF2, a nonlocal van der Waals functional, with spin. DFT starts from a learned potential's guess (PET-MAD or PET-OMat) where that lies near the starting structure, and from the starting structure too where the guess goes far. A few collinear magnetic orders are tried wherever a moment survives, and the relaxation keeps the starting symmetry unless such an order lowers it. All this is at 0 K, for perfectly ordered crystals, without zero-point energy, spin–orbit coupling or a Hubbard U. VASP gives the energies, forces and stresses, and our own optimiser moves the atoms and the cell, with the stress corrected for the finite cutoff.", "caveats": ["This functional's exchange is a GGA's, which makes a magnetic insulator's gap far too narrow, or closes it. In our test rev-vdW-DF2 gave NiCl₂ 1.0 eV, where HSE06 gave 4.2."]}, "notes": ["This functional's exchange is a GGA's, which makes a magnetic insulator's gap far too narrow, or closes it. In our test rev-vdW-DF2 gave NiCl₂ 1.0 eV, where HSE06 gave 4.2."], "caution": "Some of these results are doubtful; see the notes after them.", "values": {"volume_Å3_per_atom": 13.57, "density_g_per_cm3": 3.97, "formation_energy_eV_per_atom": -2.244, "band_gap_eV": 0.55, "least_direct_gap_eV": 0.55, "magnetic_order": "antiferromagnetic", "net_spin_moment_μB_per_formula_unit": 0.0, "largest_atomic_spin_moment_μB": 0.48}, "structure": {"origin_choice": 2, "cell": {"a": 6.608, "c": 4.351}, "sites": [["V", "2c", 0.25, 0.25, 0.3411], ["Mo", "2a", 0.25, 0.75, 0], ["O", "2c", 0.25, 0.25, 0.7104], ["O", "8g", 0.0332, 0.7196, 0.7617]], "relaxed_in": "rev-vdW-DF2", "starting_structure": "a measured one from the Crystallography Open Database", "before_relaxation": {"space_group": "P4/n", "origin_choice": 2, "cell": {"a": 6.608, "c": 4.265}, "sites": [["V", "2c", 0.25, 0.25, 0.3395], ["Mo", "2a", 0.25, 0.75, 0], ["O", "2c", 0.25, 0.25, 0.7327], ["O", "8g", 0.0377, 0.7034, 0.7597]]}}, "measured": ["Measured at an unlisted temperature: a = 6.608 Å and c = 4.265 Å (Acta Chemica Scandinavica 20, 722, 1966; COD 1535988). The relaxed volume is 2.0% larger. In the measured cell, the relaxed fractional coordinates put every atom within 0.12 Å of its measured place."], "notes_on_the_results": {"notes": ["Relaxed VMoO₅: space group P4/n, 14 atoms in the primitive cell, 13.57 Å³ per atom, 3.97 g/cm³", "Neighbours: V has 5 O (1 at 1.61 and 4 at 1.93 Å) [VO₅ square pyramid]. Mo has 4 O at 1.78 Å [MoO₄ tetrahedron]. O1 has 1 V at 1.61 Å. O2 has 1 Mo at 1.78 Å and 1 V at 1.93 Å (Mo–O–V 154°). The shortest V–Mo distance is 3.62 Å.", "The strongest bonds, judged by their lengths, form layers, and the shortest contact between those is V–O at 2.74 Å.", "DFT ends in this structure both from the starting structure and from a learned potential's guess.", "Formation energy: −2.244 eV per atom, from bcc V (space group Im-3m), bcc Mo (space group Im-3m) and O₂ molecules.", "Magnetism: antiferromagnetic, with no net moment. Spins are parallel out to 4.35 Å, and opposed in all of the V–V pairs at 4.87 Å and in all at 5.54 Å. The spins form alternating (100) layers, 3.3 Å apart. The moments within atomic spheres, whose radii are about 0.4 of each atom's shortest bond and so grow with it, are V ±0.48, O1 ±0.06 μB.", "This is the lowest state found from 12 collinear starts. On the structure relaxed from parallel spins, rougher runs with fewer k-points give the states these energies in meV per V, by the share of V–V pairs that are opposed: all at 4.33 Å and none at 4.85 Å, −57; half at 4.33 Å and half at 4.85 Å, −57; this order (none at 4.33 Å and all at 4.85 Å), −57; none at 4.33 Å and half at 4.85 Å, −25; parallel, 0. With each relaxed and with the full k-points, this state lies 63 meV per V below parallel spins. The order that is lowest in the list has no final run to set against this one, so the pattern of the opposed spins is in doubt. The list leaves out further states, from −23 up. In the list, the state at 0 is a metal.", "Band gap (rev-vdW-DF2): 0.55 eV, direct, at M. The valence bands are as high at a point near k = (0.5, 0.5, 0.25), to within 0.01 eV. Here k is in the reciprocal axes of the conventional cell."], "on_the_method": {"caveats": ["The order that is lowest in the list has no final run to set against this one, so the pattern of the opposed spins is in doubt."]}}, "run_times": {"this_calculation": ["VASP, rev-vdW-DF2 single point, 8 runs (14 atoms, light settings): from 41 s (24 k-points, spin-polarised) to 2.1 min (72 k-points, spin-polarised) on 16 vCPUs, summing to 12 min.", "VASP, rev-vdW-DF2 single point, 7 runs (spin-polarised, light settings): from 2.7 min (28 atoms, 36 k-points) to 10 min (56 atoms, 18 k-points) on 32 vCPUs, summing to 32 min.", "The learned potential PET-OMat, finite-difference Hessian to precondition DFT's relaxation, 7 runs (14 atoms): 9 to 15 s each on 4 vCPUs (AMD EPYC), summing to 76 s.", "VASP, rev-vdW-DF2 relaxation, 7 runs (14 atoms): from 4.6 min (128 k-points, 3 steps) to 23 min (128 k-points, spin-polarised, 9 steps) on 16 vCPUs, summing to 82 min.", "VASP, rev-vdW-DF2 single point with band energies (14 atoms, 128 k-points, bands at 114 k-points, spin-polarised): 8.2 min on 16 vCPUs (Intel Xeon).", "Together these used 44 vCPU-hours."]}}